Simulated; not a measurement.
{"formula": "ScRu", "space_group": "Pm-3m", "property": "relaxed structure and ground state", "method": {"name": "vdW-DF2", "program": "VASP 6.6.1", "in_general": "The crystal is relaxed with density functional theory in VASP, a plane-wave PAW code, using vdW-DF2, a nonlocal van der Waals functional, with spin. DFT starts from a learned potential's guess (PET-MAD or PET-OMat) where that lies near the starting structure, and from the starting structure too where the guess goes far. A few collinear magnetic orders are tried wherever a moment survives, and the relaxation keeps the starting symmetry unless such an order lowers it. All this is at 0 K, for perfectly ordered crystals, without zero-point energy, spin–orbit coupling or a Hubbard U. VASP gives the energies, forces and stresses, and our own optimiser moves the atoms and the cell, with the stress corrected for the finite cutoff."}, "values": {"volume_Å3_per_atom": 17.57, "density_g_per_cm3": 6.9, "formation_energy_eV_per_atom": -0.669, "band_gap_eV": 0.0, "magnetic_order": "none"}, "structure": {"cell": {"a": 3.275}, "sites": [["Sc", "1a", 0, 0, 0], ["Ru", "1b", 0.5, 0.5, 0.5]], "relaxed_in": "vdW-DF2", "starting_structure": "a measured one from the Crystallography Open Database", "before_relaxation": {"space_group": "Pm-3m", "cell": {"a": 3.203}, "sites": [["Sc", "1a", 0, 0, 0], ["Ru", "1b", 0.5, 0.5, 0.5]]}}, "measured": ["Measured at an unlisted temperature: a = 3.203 Å (Transactions of the Metallurgical Society of AIME 224, 1082, 1962; COD 1523180). The relaxed volume is 6.9% larger."], "notes_on_the_results": {"notes": ["Relaxed ScRu: space group Pm-3m, 2 atoms in the primitive cell, 17.57 Å³ per atom, 6.90 g/cm³", "Neighbours: Sc has 8 Ru at 2.84 Å and 6 Sc at 3.28 Å. Ru has 8 Sc at 2.84 Å and 6 Ru at 3.28 Å.", "Formation energy: −0.669 eV per atom, from hcp Sc (space group P6_3/mmc) and hcp Ru (space group P6_3/mmc).", "Magnetism: no moments. No lower state came from starting with parallel or opposed spins.", "Band gap (vdW-DF2): none, so it is a metal. The density of states at the Fermi level, averaged over about 0.1 eV, is 0.86 per eV per atom."]}, "run_times": {"this_calculation": ["VASP, vdW-DF2 single point, 7 runs (light settings): from 12 s (2 atoms, 128 k-points, spin-polarised) to 36 s (4 atoms, 512 k-points, spin-polarised) on 16 vCPUs, summing to 2.5 min.", "The learned potential PET-OMat, finite-difference Hessian to precondition DFT's relaxation, 2 runs (2 atoms): 11 to 14 s each on 4 vCPUs (AMD EPYC).", "VASP, vdW-DF2 relaxation, 2 runs (2 atoms, 3 steps): 56 s (1,372 k-points) and 67 s (3,456 k-points) on 16 vCPUs.", "VASP, vdW-DF2 single point with band energies (2 atoms, 1,372 k-points, bands at 140 k-points): 23 s on 16 vCPUs (AMD EPYC).", "Together these used 80 vCPU-minutes."]}}